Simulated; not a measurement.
{"formula": "Y2Rh3Si", "space_group": "R-3m", "property": "Bader charges", "method": {"name": "r²SCAN, with Bader's analysis of the density", "program": "our DFT code", "known_error": "In our tests on over 100 crystals, our DFT code's and VASP's mean charges of an element differed by 0.01 e in the median, and by about 0.3 e at most, in perchlorates, where our DFT code's match a calculation with all the electrons."}, "notes": ["A Bader charge is not an oxidation state: in a salt it's usually smaller, and in an alloy it also counts how the atoms share the space.", "Our own script averages the atoms' charges, and gives any maximum of the density on a bond between two like atoms of a non-metal or metalloid to those atoms.", "Electrons between the atoms, as in an electride, count as an atom's unless the density has a maximum there."], "values": {"mean_charges_e": {"Y": 1.6, "Rh": -1.09, "Si": 0.07}, "mean_basin_volumes_Å3": {"Y": 14.4, "Rh": 20.0, "Si": 14.5}}, "structure": {"cell": {"a": 5.555, "c": 11.591}, "sites": [["Y", "6c", 0, 0, 0.3703], ["Rh", "9d", 0.5, 0, 0.5], ["Si", "3a", 0, 0, 0]], "relaxed_in": "r²SCAN", "starting_structure": "a calculated one from the Open Quantum Materials Database"}, "ground_state": {"method": "r²SCAN", "program": "our DFT code", "energy_above_hull_meV_per_atom": 23, "magnetic_order": "none"}, "run_times": {"this_property": ["Our DFT code, r²SCAN single point with Bader charges (6 atoms, 10×10×10 k-mesh): 14 s on 4 vCPUs (AMD EPYC)."]}}